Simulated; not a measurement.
{"formula": "HfTiO4", "space_group": "P2/c", "property": "point defect", "of": {"defect": "interstitial H"}, "method": {"name": "HSE06 supercell at one k-point, with the atoms held where r²SCAN left them after a search in PBEsol, and corrected for its size", "program": "VASP 6.6.1, with our DFT code for the band gap and the permittivities, and pydefect 0.10.1 for the correction", "known_error": "Hydrogen's levels were 0.09 eV from measured ones on average in eight semiconductors, though in wide gaps it came out deep where a shallow state is also seen."}, "notes": ["Charges from +1 to −1 were calculated, in a supercell of 96 atoms whose images lie 10.3 Å apart. There, at one mean-value k-point, away from Γ, VASP relaxed twelve defect structures with PBEsol, and then, with r²SCAN, the best at each charge that the defect held. A relaxation stops, often at its first step in the second functional, once it is predicted to gain under 4 meV more in the first or 8 meV in the second, and that gain is counted. One that runs out of steps may have up to 50 meV left. The size correction (after Kumagai and Oba) uses a static permittivity of 19 to 44 by axis.", "VASP then ran HSE06 on four of the defect's structures and on the perfect cell, with the atoms held. Those are the states that were stable in r²SCAN or might become so, and the hybrid hasn't tested any other charge. The valence-band top is the perfect cell's highest level, moved by r²SCAN's step from its k-point to the true top, and the gap of 4.8 eV is HSE06's by our DFT code. These values leave out spin–orbit coupling, which hardly changes the ground state's gap.", "Only its likeliest places were calculated, so a lower one may have been missed. Only the nearest neighbours are listed, so longer bonds may be left out.", "In such a compound of Ti, HSE06's gap may be too wide as well as too narrow, and the levels' depths err with it.", "The remaining notes are on the crystal's structure and ground state.", "In a wide-gap oxide of Ti, V, Nb, Ta, Mo or W, the gap in r²SCAN is typically 0 to 15% below the measured edge of absorption, by our tests."], "structure": {"cell": {"a": 4.884, "b": 5.163, "c": 5.021, "beta": 97}, "sites": [["Hf", "2e", 0, 0.2369, 0.25], ["Ti", "2f", 0.5, 0.6971, 0.25], ["O", "4g", 0.2377, 0.0764, 0.5902], ["O", "4g", 0.2544, 0.4355, 0.9944]], "relaxed_in": "r²SCAN", "starting_structure": "a calculated one from the Alexandria database"}, "values": {"host_band_gap_eV": 4.83, "stable_charges": [1, 0, -1], "transition_levels": [{"charges": "+1/0", "above_valence_band_eV": 3.97, "below_conduction_band_eV": 0.86}, {"charges": "0/-1", "above_valence_band_eV": 4.22, "below_conduction_band_eV": 0.61}]}, "ground_state": {"method": "r²SCAN", "program": "our DFT code", "energy_above_hull_meV_per_atom": 17, "magnetic_order": "none"}, "notes_on_the_results": {"notes": ["As the Fermi level rises through the gap, the defect's charge goes from +1 to 0, then −1. (+1/0) lies 3.97 eV above the valence-band top and 0.86 eV below the conduction-band bottom. (0/−1) lies 4.22 eV above the valence-band top and 0.61 eV below the conduction-band bottom.", "Counting from the valence-band top, the study from r²SCAN's energies, in the same gap, has (+1/−1) at 3.96 eV.", "At a charge of +1, it has 1 O at 1.00 Å. At a charge of 0, with one unpaired electron and 92% of the atoms' spin on one Ti, it has 1 O at 0.99 Å. At a charge of −1, it has 1 Ti at 1.86 Å, 1 Hf at 1.95 Å and 4 O at 2.11 to 2.24 Å."]}, "run_times": {"this_property": ["Our DFT code, r²SCAN single point (12 atoms, 90 k-points): 10 s on 4 vCPUs (AMD EPYC).", "Our DFT code, HSE06 single point with band energies (12 atoms, 40 k-points, bands at 5 k-points): 46 s on 16 vCPUs (AMD EPYC).", "Our DFT code, r²SCAN single point with band energies (12 atoms, 160 k-points, bands at 4 k-points): 12 s on 4 vCPUs (AMD EPYC).", "Our DFT code, r²SCAN DFPT Γ-point phonons, permittivity and Born charges with their ground state (12 atoms, 90 k-points, further k-points of its own for the field's response): 23 s on 16 vCPUs (AMD EPYC).", "pydefect, finite-size charge corrections, 18 runs: 2 to 4 s each on 4 vCPUs, summing to 42 s.", "Its runs, timed or not, include those on the perfect crystal, and the semilocal search for the defect's structures."]}}